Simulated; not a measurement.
{"fragment": "MoO2Cl2", "formula": "MoO2Cl2", "covered_by": "H*, 6 in the cell, or 5.3 a nm²", "face": "Mo(110)", "about": "Part of a network of reactions for the thermal atomic layer deposition of Mo on itself. The slab was cut from the crystal at rev-vdW-DF2's lattice (a = 3.149 Å), and is 6.7 Å thick, with its lowest 50% of atoms held. In rev-vdW-DF2's tests of this slab with Cl, CO and an adatom, a finer k-mesh than the energies' moved an energy of adsorption by up to 0.03 eV (1.5%), a wider cell (where the site was the same) by 0.02 eV (0.8%), and more held layers by 0.02 eV (0.9%), where the percentages are of those energies' mean size. ", "method": "Plane-wave PAW DFT in our DFT code. rev-vdW-DF2 made the structures and vibrations, from starts that learned potentials proposed, and r²SCAN+rVV10, optB88-vdW and RPBE are single points on those structures. optB88-vdW is close kin to rev-vdW-DF2, so their agreement shows little. RPBE has no dispersion, so it binds large fragments too weakly, to the slab and to each other. A star marks what is adsorbed. Energies are electronic, with no zero-point energy unless they say so. PET-MAD ran with D3 dispersion. The slab is Mo64, with its lowest 32 atoms held, in a cell of 1.12 nm² by 22.5 Å, with a dipole correction. Its k-mesh is 2×2 shifted for structures and 3×3 for energies, which are extrapolated from a Gaussian smearing of 0.2 eV. Each energy had a search for lower electronic states. rev-vdW-DF2's also tested for a magnet, and the other methods have spin only where it found one. In a bond or a structure the slab's atoms are marked (s) and the layer's (l), and z is from the slab's highest atom under the layer alone. Atoms count as bonded within 1.22 times the sum of their covalent radii plus 0.1 Å, and hollows of different stacking aren't told apart. Wavenumbers are with the slab held still, so by the reduced mass the stretch of a bond to one of its atoms is too low, by up to about half where that atom is much the lighter. The layer is held still too, so the stretch of a heavy atom's bond to one of its light atoms can be several times too low. The layer's copies are spectators, and whatever the equation names is added to them. Every structure has that same count, which stay whole on the slab but are arranged anew, and its energy is taken against the layer alone, as its own search arranged it, which needn't be the lowest way. What is added can squeeze the spectators into the rest of a small cell, which can cost more than on a wide face at this coverage. Only a metal atom that is added, bare or in a complex, may bond to spectators, and not if one of its ligands is their like. Any other bond to one counts as another species, and so as another step. Whether such a layer would form, or last at a process's temperature, isn't tested here.", "the_layer_alone_in_rev-vdW-DF2": {"copies_by_their_bonds": {"H to 3 Mo": 6}}, "known_errors": ["Against 9 binding energies of H, O and small molecules on Ru, Rh and Ir, derived from measurements, the mean absolute error was 0.33 eV (29% of the mean size) in rev-vdW-DF2, 0.49 (43%) in r²SCAN+rVV10, 0.33 (29%) in optB88-vdW and 0.29 (25%) in RPBE. In rev-vdW-DF2, all of them were too strong. RPBE's error is mostly that of NH₃ and two alkanes, which it binds too weakly or not at all. In rev-vdW-DF2, 7 differences between them of over 0.2 eV (0.61 on average) were 25% off, and 100% had the right sign. So rev-vdW-DF2 missed our pass mark (0.2 eV and 25%, with differences under 50% off and 85% right in sign). Trends between faces are barely tested. No measured case had a halogen, a precursor or a large ligand, or was on Mo or a compound.", "In all 26 whole reactions that were checked against tabulated enthalpies (of metal halides, carbonyls and RuO₄), all four methods put the way from the gaseous precursor to the film too far uphill, by a mean 1.6 to 1.9 eV a molecule (47% to 57% of the mean size). Their spread doesn't show this error, and how it's shared among the steps is unknown.", "That check is of clean faces. Among spectators only two values were checked, water's binding among O on Ru and CO's barrier to burning among O on Rh (with 0.44 of a layer, against the measured 0.5), and the mean absolute error was 0.18 eV (20% of the mean size) in rev-vdW-DF2, 0.33 (37%) in r²SCAN+rVV10, 0.18 (21%) in optB88-vdW and 0.27 (30%) in RPBE. These are too few for a pass.", "A lower arrangement may exist. A fragment that is no step's reactant has seldom had such a start.", "Of 161 random states and tops on covered faces, a search twice as long from another seed found one lower by over 0.1 eV for 29 (18%), by 1.12 eV at most, and only a higher one for 25. It found one for 1 of the 2 that had none.", "In 14 random cases with no spin in the narrower cells, VASP's r²SCAN+rVV10 gave the saddles' heights over their two ends within 0.008 eV of this program's on average (1.0% of their mean size), and 0.04 eV at worst."], "search": "The learned potential PET-MAD relaxed 56 starts, and then 32 changes to the lowest. The starts brought the free molecule down onto the layer or into a hole in it, or took its poses from the clean face, so a lower form may lie behind a barrier. Some were set aside, as it broke up (13 starts). Another learned potential relaxed the lowest again. DFT relaxed 5 of the proposed structures.", "reaction": "MoO2Cl2(g) → MoO2Cl2*", "its_energy_eV": {"covered": {"rev-vdW-DF2": -4.89, "r²SCAN+rVV10": -5.44, "optB88-vdW": -4.89, "RPBE": -2.83, "range": "2.61 eV, 58% of their mean size (0.55 eV without RPBE)", "signs": "agree"}, "clean": {"rev-vdW-DF2": -4.99, "r²SCAN+rVV10": -5.57, "optB88-vdW": -4.94, "RPBE": -2.88}}, "rise_from_the_clean_face_eV": {"rev-vdW-DF2": 0.1, "r²SCAN+rVV10": 0.13, "optB88-vdW": 0.05, "RPBE": 0.05, "range": "0.08 eV, of values near zero (0.08 eV without RPBE)", "signs": "agree"}, "entrance": "PET-MAD pressed the molecule through the layer onto the slab and lifted it off in several ways, and DFT relaxed only the highest point of the lowest one or two, with the height of its centre held and springs that keep its bonds from stretching far, which can raise it. A point whose layer then moved by over 0.8 Å is passed over, so the easiest way in may be lower. It lay 2.0 Å from the slab, and at -0.80 eV against the free molecule in rev-vdW-DF2. So no clear barrier over the gas was seen, but the potential may hide one further in. In rev-vdW-DF2 it takes 1.3 eV/Å to hold it there, so it's on a steep slope, and the top lies elsewhere. The layer moved by up to 0.5 Å in that relaxation, so a point further in may lie higher.", "in_rev-vdW-DF2": {"bonded": "Mo to 4 Mo; Cl to 2 Mo; Cl to 1 Mo; O to 3 Mo; O to 2 Mo", "bonded_on_the_clean_face": "Mo to 4 Mo; Cl to 3 Mo; Cl to 2 Mo; O to 3 Mo; O to 2 Mo", "bonds_to_the_slab_Å": {"Mo1–Mo(s)": [2.29, 2.67, 3.03, 3.34], "Cl2–Mo(s)": [2.58, 2.7], "Cl3–Mo(s)": [2.61], "O4–Mo(s)": [2.12, 2.14, 2.15], "O5–Mo(s)": [2.06, 2.11]}, "own_bonds_Å": {"Mo1–Cl2": 2.6, "Mo1–Cl3": 2.47, "Mo1–O4": 2.14, "Mo1–O5": 2.0}, "bader_charge_e": -2.24, "bader_charges_e": {"Mo1": 1.11, "Cl2": -0.6, "Cl3": -0.58, "O4": -1.11, "O5": -1.05}, "work_function_eV": {"the_layer_alone": 4.86, "with_it": 4.89}, "wavenumbers_cm-1": "77 102 114 127 150 158 220 247 268 288 327 405 424 431 504", "to_the_nearest_spectators_Å": ["Cl3–H(l) 2.98", "O4–H(l) 3.22", "O5–H(l) 3.63"], "structure_Å": "Mo1 0.00 0.00 1.86; Cl2 -1.63 -1.97 2.32; Cl3 2.21 -0.79 2.62; O4 -1.88 0.90 1.38; O5 0.86 1.79 1.66; Mo(s) 0.41 -0.88 -0.21; Mo(s) -0.52 1.91 0.07; Mo(s) 2.16 1.79 0.06; Mo(s) -2.37 -0.79 0.14; Mo(s) -1.43 -3.33 -0.01; Mo(s) 3.09 -0.85 0.16; Mo(s) -3.24 1.79 0.02; H(l) 4.60 0.16 1.09; H(l) -4.53 2.71 1.14; H(l) 0.06 5.29 1.08"}, "doubts": ["Some of these results are doubtful; see the notes after them."], "notes_on_the_results": {"doubts": ["On PET-MAD 13 of 56 starts of MoO2Cl2* broke up, so it may split where it reaches the slab, as most of those starts put it in a ready hole in the layer. Its state is only the lowest that stayed whole.", "On PET-MAD 51 of 64 starts of MoO2Cl2* on the clean face broke up, so it may split as it lands. Its state is only the lowest that stayed whole."]}, "run_times": ["a search for a fragment's layers with the learned potential PET-MAD (90 atoms): 822 s on 16 vCPUs (AMD EPYC).", "anneals by molecular dynamics, and relaxations with a learned potential, and not DFT (70 atoms): 67 s on one shared H100.", "relaxations with a learned potential, and not DFT, 2 runs (70 to 75 atoms): 1 to 2 s each on one shared H100.", "rev-vdW-DF2 relaxation of a slab in our DFT code, 9 runs (70 to 75 atoms): 33 to 157 s each on 16 vCPUs (AMD EPYC).", "rev-vdW-DF2 single point on a slab in our DFT code, with a search for lower electronic states, 6 runs (70 to 75 atoms): 22 to 446 s each on 16 vCPUs (AMD EPYC).", "a search for a fragment's poses with the learned potential PET-MAD (69 atoms): 303 s on 16 vCPUs (AMD EPYC).", "a search for a fragment's poses among spectators with the learned potential PET-MAD, 2 runs (75 atoms): 317 to 504 s each on 16 vCPUs (AMD EPYC).", "r²SCAN+rVV10 single point on a slab in our DFT code, with a search for lower electronic states, 4 runs (70 to 75 atoms): 101 to 178 s each on 16 vCPUs (AMD EPYC).", "optB88-vdW single point on a slab in our DFT code, with a search for lower electronic states, 4 runs (70 to 75 atoms): 33 to 54 s each on 16 vCPUs (AMD EPYC).", "RPBE single point on a slab in our DFT code, with a search for lower electronic states, 4 runs (70 to 75 atoms): 31 to 48 s each on 16 vCPUs (AMD EPYC).", "rev-vdW-DF2 force constants of an adsorbate by finite differences in our DFT code (75 atoms): 371 s on 16 vCPUs (AMD EPYC).", "rev-vdW-DF2 relaxation with a molecule's height held in our DFT code, with the learned potential PET-MAD choosing the steps, 2 runs (75 atoms): 176 to 177 s each on 16 vCPUs (AMD EPYC)."]}